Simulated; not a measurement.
{"formula": "EuNbO4", "space_group": "C2/c", "property": "magnetic ground state among collinear orders", "method": {"name": "r²SCAN", "program": "dft", "known_error": "On compounds whose moments are Eu's in our tests, it told rightly whether a magnet has a net moment or is an antiferromagnet in 40 of 65, gave a net moment to 25 of the 51 antiferromagnets, and gave moments to all 6 that have no magnetic order. Its competing phases and elements may have used one too. Put on one zero, their energies agreed within 0.13 meV per atom in nine of ten, but about one magnetic run in fifty ended in another state."}, "notes": ["The moments are spins alone, and a site's is that within a sphere whose radius is about 0.4 of its atom's shortest bond.", "A label such as O2 counts that element's sites, in the structure's order.", "r²SCAN puts Eu's filled 4f levels too high, which narrows the gap of a compound of divalent Eu or closes it, and its volume can be 5% too small. It also binds trivalent Eu too weakly, by about 0.6 eV for each Eu atom beyond its usual error, in our test against measurement.", "Beside the open 4f shell of trivalent Ce, Eu or Yb, the gap in r²SCAN usually opens at the 4f levels, and was 4 to 8 times too narrow in our tests on five oxides."], "caution": "Some of these results are doubtful; see the notes after them.", "values": {"magnetic_order": "ferromagnetic", "kind_of_order_is_decided_in_this_method": false, "net_moment_μB_per_formula_unit": 6.0, "magnetisation_T": 0.91, "site_moments_μB": {"Eu": 5.96, "O2": -0.03}, "list_of_orders": [{"order": "parallel spins", "energy_meV_per_magnetic_atom": 0}, {"order": "spins opposed in all of the Eu–Eu pairs at 3.82 Å and all at 3.84 Å", "energy_meV_per_magnetic_atom": 0.1}, {"order": "spins opposed in all of the Eu–Eu pairs at 3.82 Å and none at 3.84 Å", "energy_meV_per_magnetic_atom": 0.1}, {"order": "spins opposed in half of the Eu–Eu pairs at 3.82 Å and all at 3.84 Å", "energy_meV_per_magnetic_atom": 0.3}]}, "structure": {"cell": {"a": 7.168, "b": 11.105, "c": 5.141, "beta": 131.48}, "sites": [["Eu", "4e", 0, 0.1283, 0.25], ["Nb", "4e", 0, 0.6069, 0.25], ["O", "8f", 0.1573, 0.2899, 0.6644], ["O", "8f", 0.2417, 0.4686, 0.1954]], "relaxed_in": "r²SCAN", "starting_structure": "a calculated one from the Materials Project"}, "ground_state": {"method": "r²SCAN", "program": "dft", "energy_above_hull_meV_per_atom": 0}, "notes_on_the_results": {"notes": ["By their coarse meshes of k-points, the list's energies can be several meV off.", "The lowest orders that were compared lie within 1 meV per magnetic atom of each other, so in this method the crystal would order only below about 10 K, if at all, unless other pairs of spins couple more strongly.", "Its Eu has a moment of about 6 μB, which marks it as trivalent, or nearly so. The real trivalent ion has no moment in its ground state, since its orbital moment, which is left out here, cancels its spin. r²SCAN also puts its one empty majority-spin 4f level at or just above the Fermi level, which closes any real gap or makes it far too narrow.", "The magnetic order is undecided, since the lowest states are too close to rank with confidence. One of them has opposed spins and no net moment, and the values are for another.", "This is the lowest state found from ten collinear starts. The list's distances and energies, per Eu, are from rougher runs with fewer k-points, on the structure relaxed from parallel spins. With the full k-points, and relaxed only where that promised a gain, the best other state lies 0.1 meV per Eu higher. The gap depends on the order: in r²SCAN and on the same k-points, another state, with opposed spins and no net moment, has a gap that is 0.21 eV wider. The list leaves out further states, from +0.3 up."]}}